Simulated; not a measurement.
{"formula": "YTaPt2Sn2", "space_group": "Pmn2_1", "property": "electric field gradients and quadrupole couplings", "method": {"name": "r²SCAN", "program": "dft", "known_error": "In our tests on 74 crystals, 83 quadrupole couplings of various elements lay typically 10% from the measured ones, and within 25% four times in five, though small ones can be far off."}, "notes": ["The gradients are for atoms at rest. Vzz is the tensor's principal value of largest size. A coupling is the size of eQVzz/h, for the isotope's tabulated quadrupole moment Q (Stone, IAEA, INDC(NDS)-0833, 2021). A site's number counts its element's sites in the structure's order.", "Spin–orbit coupling is left out, which can move the gradients at and beside Ta, Pt and Sn. In our tests it moved some heavy elements' by next to nothing, and Bi's in Bi₂Se₃ by over half.", "The remaining notes are on the crystal's structure and ground state.", "In an intermetallic compound, boride, carbide or silicide of a transition metal, the gap in r²SCAN can be too wide as well as too narrow.", "With spin–orbit coupling a gap in r²SCAN is usually too narrow, so it needn't be nearer the real one than the gap without."], "caution": "Some of these results are doubtful; see the notes after them.", "values": {"sites": {"Y": {"Vzz_1e21_V_per_m2": 2.39, "asymmetry": 0.88}, "Ta": {"Vzz_1e21_V_per_m2": 4.54, "asymmetry": 0.94, "Vzz_axis": "at 76° to its shortest bond (to Pt)", "isotope": "181Ta", "quadrupole_coupling_size_MHz": 348, "highest_NQR_line_MHz": 67.5}, "Pt1": {"Vzz_1e21_V_per_m2": null}, "Pt2": {"Vzz_1e21_V_per_m2": null}, "Sn1": {"Vzz_1e21_V_per_m2": 3.2, "asymmetry": 0.65}, "Sn2": {"Vzz_1e21_V_per_m2": -2.91, "asymmetry": 0.54}}}, "structure": {"cell": {"a": 4.513, "b": 9.075, "c": 6.421}, "sites": [["Y", "2a", 0, 0.1226, 0], ["Ta", "2a", 0, 0.6216, 0.0079], ["Pt", "2a", 0, 0.391, 0.2704], ["Pt", "2a", 0, 0.8526, 0.2345], ["Sn", "2a", 0, 0.1294, 0.4931], ["Sn", "2a", 0, 0.6254, 0.5202]], "relaxed_in": "r²SCAN", "starting_structure": "a calculated one from the Open Quantum Materials Database"}, "ground_state": {"method": "r²SCAN", "program": "dft", "energy_above_hull_meV_per_atom": 0, "magnetic_order": "none"}, "notes_on_the_results": {"notes": ["In 10²¹ V/m², Vzz comes out as +3.87 (asymmetry 0.46) at Pt1 and +15.2 (asymmetry 0.42) at Pt2. That isn't given as a value, since it's what is left of large parts that cancel, on which our codes have disagreed.", "By Löwdin's projections, Ta's d orbitals hold 3.85 electrons, and dxy + dx²−y² − (dxz + dyz)/2 − dz² is +0.07, with z along the axis of Vzz. These counts move charge from anions to cations, so they compare only between sites with like neighbours, and to about 0.03 electron. A positive imbalance makes Vzz more positive, but uneven p orbitals, which aren't counted, often outweigh it.", "Where the asymmetry is near 1, Vzz's sign and axis say little."]}, "run_times": {"this_property": ["r²SCAN single point with electric field gradients (12 atoms, 140 k-points): 31 s on 4 vCPUs (AMD EPYC).", "r²SCAN single point (12 atoms, 140 k-points): 44 s on 4 vCPUs (AMD EPYC).", "Together these used 5.0 vCPU-minutes."]}}